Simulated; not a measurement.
{"formula": "Lu2SiO5", "space_group": "C2/c", "property": "phonon spectrum", "method": {"name": "harmonic phonons by finite displacements in r²SCAN", "program": "The DFT code for the forces and phonopy 4.13 for the interpolation, with our own scripts for the force constants and sums", "known_error": "In our tests of r²SCAN on insulators without moments, the highest optical frequency at Γ, without any longitudinal shift, was typically 1.3% from the measured one (91 crystals) and the entropy at 298 K 1.2% (62), with nine in ten within about 6 and 4%, but one soft polar mode was 30% too low."}, "notes": ["The force constants are from frozen waves at 6 distinct wavevectors, on a superlattice that is at least 13 Å across.", "The LO–TO splitting is from Born charges and ε∞ found by perturbation theory with r²SCAN.", "The optical frequencies at Γ are without the shift of the longitudinal modes.", "The sums over the modes are given whether or not the crystal survives to each temperature, and leave out anharmonicity and thermal expansion.", "An instability between the calculated wavevectors could be missed, as could a weak one to a uniform strain.", "The Debye temperature is that of a Debye spectrum with the same mean frequency, and can lie far from the usual one, which rests on the sound waves.", "The dispersion's lines are in the reciprocal axes of the conventional cell, and run from Γ up to the wave that doubles the primitive cell. A point with * is interpolated, which is least sure for the lowest branches, and can make a real mode imaginary. At ζ = 0 the longitudinal modes have their shift for that direction. Only the lowest and the highest modes are listed, and … stands for the rest.", "Wavevectors q are in the reciprocal axes of the conventional cell.", "The remaining notes are on the crystal's structure and ground state.", "The gap in r²SCAN is typically 20 to 30% too narrow, by our tests."], "structure": {"cell": {"a": 14.256, "b": 6.641, "c": 10.225, "beta": 122.16}, "sites": [["Lu", "8f", 0.0371, 0.2438, 0.4675], ["Lu", "8f", 0.1408, 0.1225, 0.8371], ["Si", "8f", 0.1823, 0.4076, 0.3067], ["O", "8f", 0.0177, 0.0969, 0.8976], ["O", "8f", 0.0889, 0.4918, 0.1367], ["O", "8f", 0.1203, 0.2108, 0.325], ["O", "8f", 0.2018, 0.1502, 0.6769], ["O", "8f", 0.202, 0.4281, 0.9367]], "relaxed_in": "r²SCAN", "starting_structure": "a measured one from the Crystallography Open Database"}, "values": {"has_imaginary_modes": false, "highest_frequency_cm-1": 1057, "optical_frequencies_at_gamma_cm-1": [56, 73, 78, 83, 87, 89, 91, 93, 113, 113, 115, 120, 125, 134, 142, 147, 152, 154, 155, 156, 169, 169, 173, 190, 190, 198, 201, 211, 213, 218, 218, 228, 230, 247, 249, 264, 267, 282, 299, 301, 310, 315, 317, 326, 344, 344, 350, 357, 373, 376, 380, 383, 402, 409, 411, 415, 426, 428, 436, 441, 471, 517, 518, 523, 523, 526, 541, 543, 543, 554, 558, 567, 572, 577, 589, 610, 624, 879, 879, 882, 887, 889, 896, 913, 914, 915, 925, 957, 965, 969, 974, 984, 1005], "highest_longitudinal_frequency_at_gamma_cm-1": 1054, "frequencies_at_zone_boundary_cm-1": {"q = (1, 0, 1/2)": [42, 42, 64, 64, 72, 72, 84, 84, 96, 96, 103, 103, 114, 114, 122, 122, 131, 131, 142, 142, 155, 155, 165, 165, 182, 182, 185, 185, 195, 195, 215, 215, 223, 223, 236, 236, 253, 253, 258, 258, 286, 286, 311, 311, 320, 320, 323, 323, 346, 346, 373, 373, 393, 393, 405, 405, 409, 409, 416, 416, 423, 423, 460, 460, 518, 518, 528, 528, 534, 534, 542, 542, 558, 558, 565, 565, 615, 615, 619, 619, 880, 880, 885, 885, 893, 893, 913, 913, 922, 922, 961, 961, 975, 975, 1026, 1026], "q = (0, 0, 1/2)": [52, 52, 58, 58, 72, 72, 84, 84, 89, 89, 101, 101, 109, 109, 127, 127, 136, 136, 145, 145, 158, 158, 165, 165, 173, 173, 176, 176, 205, 205, 216, 216, 221, 221, 236, 236, 251, 251, 268, 268, 290, 290, 303, 303, 322, 322, 347, 347, 353, 353, 367, 367, 384, 384, 398, 398, 413, 413, 418, 418, 432, 432, 472, 472, 518, 518, 524, 524, 536, 536, 550, 550, 552, 552, 572, 572, 590, 590, 616, 616, 881, 881, 889, 889, 898, 898, 907, 907, 940, 940, 962, 962, 975, 975, 1006, 1006], "q = (1/2, 1/2, 0)": [55, 73, 74, 76, 79, 89, 92, 94, 98, 104, 106, 107, 113, 121, 121, 123, 134, 138, 143, 144, 156, 160, 165, 165, 179, 180, 186, 188, 194, 197, 207, 210, 215, 228, 234, 238, 238, 250, 254, 261, 292, 308, 310, 314, 322, 323, 338, 339, 350, 368, 372, 379, 390, 394, 396, 401, 407, 410, 414, 420, 426, 434, 441, 449, 517, 519, 522, 527, 536, 538, 542, 543, 551, 558, 561, 576, 583, 600, 617, 627, 881, 885, 886, 889, 892, 907, 908, 917, 919, 936, 956, 979, 984, 990, 998, 1002], "q = (1, 0, 0)": [55, 56, 61, 66, 74, 76, 76, 80, 87, 100, 101, 106, 107, 124, 124, 127, 130, 132, 137, 142, 151, 153, 171, 172, 173, 179, 180, 194, 197, 204, 210, 218, 225, 228, 233, 238, 242, 246, 251, 267, 283, 283, 296, 302, 308, 328, 340, 346, 347, 362, 369, 375, 378, 402, 402, 402, 405, 412, 414, 417, 426, 434, 442, 470, 517, 518, 518, 528, 537, 539, 547, 548, 555, 557, 560, 561, 609, 611, 614, 625, 879, 884, 885, 887, 896, 897, 909, 909, 928, 949, 950, 958, 964, 969, 998, 1057], "q = (1/2, 1/2, 1/2)": [66, 71, 73, 79, 82, 86, 87, 95, 98, 99, 103, 112, 116, 118, 122, 129, 138, 143, 148, 149, 151, 153, 160, 162, 172, 176, 186, 187, 197, 198, 204, 213, 217, 226, 230, 238, 250, 253, 255, 259, 301, 304, 310, 313, 318, 335, 335, 341, 343, 359, 374, 377, 383, 394, 400, 401, 413, 413, 417, 420, 422, 431, 436, 453, 515, 522, 524, 527, 535, 535, 543, 544, 548, 557, 568, 575, 588, 603, 616, 620, 883, 886, 887, 888, 892, 898, 913, 919, 919, 944, 956, 964, 981, 990, 996, 1010]}, "dispersion_cm-1": {"(ζ, 0, 0)": {"ζ = 0": [0, 0, 0, 57, 73, 78, 84, 87, 89, 91, 93, 113, 113, 115, 120, 125, 134, "…", 965, 969, 984, 1005, 1052], "ζ = 1/2*": [40, 43, 54, 68, 69, 75, 78, 84, 84, 95, 99, 107, 111, 113, 124, "…", 961, 964, 987, 996, 1054], "ζ = 1": [55, 56, 61, 66, 74, 76, 76, 80, 87, 100, 101, 106, 107, 124, 124, "…", 958, 964, 969, 998, 1057]}, "(0, ζ, 0)": {"ζ = 0": [0, 0, 0, 56, 73, 78, 83, 87, 89, 91, 93, 113, 113, 115, 120, 125, 134, "…", 969, 974, 984, 994, 1005], "ζ = 1/2*": [52, 66, 75, 81, 85, 86, 92, 93, 97, 100, 103, 106, 115, 116, 122, "…", 968, 984, 987, 997, 1010], "ζ = 1": [55, 56, 61, 66, 74, 76, 76, 80, 87, 100, 101, 106, 107, 124, 124, "…", 958, 964, 969, 998, 1057]}, "(0, 0, ζ)": {"ζ = 0": [0, 0, 0, 56, 73, 78, 85, 87, 89, 91, 93, 113, 113, 115, 120, 125, 134, "…", 965, 969, 984, 1000, 1005], "ζ = 1/4*": [28, 31, 46, 60, 70, 77, 84, 84, 91, 91, 96, 104, 110, 114, 125, 129, "…", 963, 968, 981, 1003, 1006], "ζ = 1/2": [52, 52, 58, 58, 72, 72, 84, 84, 89, 89, 101, 101, 109, 109, 127, 127, 136, 136, 145, 145, 158, 158, 165, 165, 173, 173, 176, 176, 205, 205, "…", 907, 907, 940, 940, 962, 962, 975, 975, 1006, 1006]}}, "density_of_states": {"bin_width_cm-1": 100, "percent_of_modes": [10, 20, 12, 14, 9, 14, 3, 0, 6, 10, 1]}, "mean_frequency_cm-1": 406, "mean_frequency_by_element_cm-1": {"Lu": 136, "Si": 600, "O": 475}, "debye_temperature_of_the_mean_frequency_K": 779, "widest_gap_cm-1": 233, "branch_groups": [{"branches": 40, "range_cm-1": [0, 271], "kinetic_energy_percent": {"Lu": 57, "O": 37}}, {"branches": 24, "range_cm-1": [281, 485], "kinetic_energy_percent": {"O": 87}}, {"branches": 16, "range_cm-1": [509, 646], "kinetic_energy_percent": {"O": 83, "Si": 16}}, {"branches": 16, "range_cm-1": [879, 1057], "kinetic_energy_percent": {"O": 70, "Si": 30}}], "zero_point_energy_meV_per_atom": 75.5, "vibrational_free_energy_meV_per_atom": {"50 K": 75, "100 K": 73, "200 K": 64, "298 K": 47, "600 K": -38, "1000 K": -205}, "vibrational_entropy_J_per_K_mol_atoms": {"50 K": 1.6, "100 K": 5.4, "200 K": 13.1, "298 K": 19.5, "600 K": 33.8, "1000 K": 45.7}, "isochoric_heat_capacity_J_per_K_mol_atoms": {"50 K": 3.3, "100 K": 8.0, "200 K": 14.3, "298 K": 18.0, "600 K": 22.5, "1000 K": 24.0}, "isochoric_specific_heat_at_298_K_J_per_g_K": 0.314, "mean_on_site_force_constant_N_per_m": {"Lu": 251, "Si": 751, "O": 274}, "rms_displacement_along_one_axis_at_298_K_Å": {"Lu": 0.067, "Si": 0.062, "O": 0.085}, "rms_displacement_along_one_axis_at_0_K_Å": {"Lu": 0.03, "Si": 0.039, "O": 0.056}, "rms_displacement_by_axis_at_298_K_Å": {"Lu": {"a": 0.066, "b": 0.069, "c": 0.064}, "Si": {"a": 0.062, "b": 0.061, "c": 0.068}, "O": {"a": 0.087, "b": 0.085, "c": 0.089}}}, "ground_state": {"method": "r²SCAN", "program": "dft", "energy_above_hull_meV_per_atom": 0, "magnetic_order": "none"}, "notes_on_the_results": {"notes": ["The zone's boundary is listed only where a wave doubles the cell. The softest mode there has 79% of its kinetic energy on Lu and 17% on O, and moves the atoms mostly along b. O moves furthest.", "The remaining notes are on the crystal's structure and ground state.", "An estimate puts this formula's other structure higher. It rests on a stored DFT result in the DFT code's r²SCAN."]}, "run_times": {"this_property": ["r²SCAN single point (32 atoms, 32 k-points): 30 s on 4 vCPUs (AMD EPYC).", "r²SCAN single point, 216 runs: from 14 s (32 atoms, 32 k-points) to 46 s (64 atoms, 16 k-points) on 16 vCPUs (AMD EPYC), summing to 1.8 h.", "r²SCAN DFPT permittivity and Born charges with their ground state (32 atoms, 30 k-points, further k-points of its own for the field's response): 50 s on 16 vCPUs (AMD EPYC).", "phonopy, phonon spectrum and thermal properties from given force constants (32 atoms): 22 s on 4 vCPUs (AMD EPYC).", "phonopy, phonon density of states from given force constants (32 atoms): 8 s on 4 vCPUs (AMD EPYC).", "phonopy, phonon dispersion from given force constants (32 atoms): 2 s on 4 vCPUs (AMD EPYC).", "Together these used 29 vCPU-hours."]}}